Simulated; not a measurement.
{"material": "AlN with Ga on 16.7% of the cation sites, stress-free", "wanted": "its permittivity, stiffness and piezoelectric constants", "series": ["AlN with 8 X on cation sites, in a cell of 48 formula units, stress-free: the element X changes", "AlN with n Ga on cation sites, in a cell of 48 formula units, stress-free: the number n changes", "Wurtzites with 8 Ga on cation sites, in a cell of 48 formula units, stress-free: the host changes"], "method": "Plane-wave PAW DFT in our DFT code, at 0 K, in a neutral periodic cell of 48 formula units, Al40Ga8N48, with a smooth cutoff centred at 570 eV (510 in HSE06). Structures were searched with the learned potential PET-MAD, and relaxed on the forces of r²SCAN+rVV10. The cations are in one fixed quasi-random arrangement. The cell's a and c are relaxed, and it keeps its hexagonal shape. Values in r²SCAN, PBEsol, LDA and HSE06 are each relaxed again in that functional, on its own lattice. Gaps are between the last filled and the first empty level on four k-points that include Γ, after a search for lower electronic states. Optical permittivities and Born charges are by perturbation theory, on k-points that our DFT code refines. The ions' harmonic response, the stiffness and the Berry phases are by finite differences on the k-point (¼, ¼, ¼), and in HSE06 on those four points.", "definitions": "Permittivities are relative and at fixed strain, stiffnesses are at fixed field, and piezoelectric constants are the proper ones. All are those of one domain, with no part from moving walls, hopping defects or a change of phase. Axis 3 is c, from a cation to the anion that it bonds along c, and the tensors are averaged about it. d33f = e33/C33 and e31f = e31 − e33·C13/C33 are a clamped film's, kt² = e33²/(e33² + ε₀·ε33·C33), and the sound speed is the longitudinal one at open circuit. The effective polar frequency is that at which one vibration with all the Born charges' strength would give the ions' part of the permittivity. The shifts are means along axis 3, for a field or a strain along it, and linearity is tested only there. Coordinations are Hoppe's effective ones.", "known_errors": ["Mean errors of r²SCAN+rVV10 against measurements at room temperature, with marks that were set beforehand: undoped wurtzites' stiffness, 5% on 15 values (mark 10%); undoped wurtzites' piezoelectric constants, 17% on 6 values (mark 20%); undoped wurtzites' static permittivity, 8% on 5 values (mark 15%); AlScN's stiffness, 5% on 14 values (mark 10%) and 8% on 6 changes with doping (mark 50%); AlScN's piezoelectric constants e, 10% on 11 values (mark 20%) and 22% on 2 changes with doping (mark 50%); AlScN's piezoelectric constants d, 13% on 7 values (mark 30%); d33 in wurtzite alloys other than AlScN, 57% on 4 values (mark 30%), which misses; their gain in d33, 37% on 6 changes with doping (mark 50%); AlN alloys' coupling, 36% on 7 values (mark 30%) and 65% on 2 changes with doping (mark 50%), which misses; AlN alloys' sound speed, 6% on 5 values (mark 7%) and 20% on 3 changes with doping (mark 50%); AlN alloys' static permittivity, 19% on 8 values (mark 20%); wurtzites' optical permittivity, 12% on 11 values (mark 10%) and 37% on 5 changes with doping (mark 50%), which misses.", "For AlN and its alloys alone, the sizes were off by these amounts: static permittivity −35 to +15% (9 values); constants e −13 to +24% (14 values); constants d −22 to +28% (9 values); coupling −4 to +94% (7 values); stiffness −16 to +14% (19 values); optical permittivity −6 to −3% (3 values).", "Most alloys' measured values are films' or resonators', and laboratories differ by up to about half, so that error may not all be the method's. Strained films, GaN's piezoelectric constants and hosts other than AlN, GaN and ZnO weren't checked against measurements.", "Against denser k-meshes, in three alloys, the semilocal permittivities, stiffnesses and e33 moved by 0.2% at most, and the shears' e by under 2%.", "In 8 polar cells VASP, along our DFT code's patterns of shifts, differed on average by 12.6% in the ions' part of ε33, 1.2% in e33 and 0.3% in C33.", "In 12 nitride alloys, the standard deviation between two or three quasi-random arrangements was 0 to 8% in e33, 1 to 12% in d33f and 0 to 5% in ε33."], "phases": {"wurtzite": {"static_permittivity_33": {"r²SCAN+rVV10": 9.31, "r²SCAN": 9.35, "PBEsol": 9.95, "LDA": 9.66, "HSE06": 9.28}, "static_permittivity_11": {"r²SCAN+rVV10": 8.03, "r²SCAN": 8.06, "PBEsol": 8.54, "LDA": 8.32, "HSE06": 7.97}, "optical_permittivity_33": {"r²SCAN+rVV10": 4.55, "r²SCAN": 4.53, "PBEsol": 4.94, "LDA": 4.83, "HSE06": 4.44}, "optical_permittivity_11": {"r²SCAN+rVV10": 4.37, "r²SCAN": 4.35, "PBEsol": 4.73, "LDA": 4.63, "HSE06": 4.28}, "e33_C_per_m2": {"r²SCAN+rVV10": 1.34, "r²SCAN": 1.29, "PBEsol": 1.39, "LDA": 1.45, "HSE06": 1.36}, "e31_C_per_m2": {"r²SCAN+rVV10": -0.56, "r²SCAN": -0.54, "PBEsol": -0.6, "LDA": -0.62, "HSE06": -0.57}, "e15_C_per_m2": {"r²SCAN+rVV10": -0.33, "r²SCAN": -0.31, "PBEsol": -0.35, "LDA": -0.37, "HSE06": -0.33}, "d33_pm_per_V": {"r²SCAN+rVV10": 4.4, "r²SCAN": 4.2, "PBEsol": 5.1, "LDA": 5.0, "HSE06": 4.5}, "d31_pm_per_V": {"r²SCAN+rVV10": -1.9, "r²SCAN": -1.8, "PBEsol": -2.2, "LDA": -2.2, "HSE06": -1.9}, "d15_pm_per_V": {"r²SCAN+rVV10": -2.8, "r²SCAN": -2.6, "PBEsol": -3.3, "LDA": -3.3, "HSE06": -2.8}, "d33f_pm_per_V": {"r²SCAN+rVV10": 3.39, "r²SCAN": 3.29, "PBEsol": 3.81, "LDA": 3.77, "HSE06": 3.47}, "e31f_C_per_m2": {"r²SCAN+rVV10": -0.92, "r²SCAN": -0.88, "PBEsol": -0.99, "LDA": -1.03, "HSE06": -0.93}, "thickness_coupling_kt2_percent": {"r²SCAN+rVV10": 5.2, "r²SCAN": 4.9, "PBEsol": 5.7, "LDA": 6.0, "HSE06": 5.4}, "C33_GPa": {"r²SCAN+rVV10": 394, "r²SCAN": 393, "PBEsol": 365, "LDA": 384, "HSE06": 391}, "C11_GPa": {"r²SCAN+rVV10": 400, "r²SCAN": 399, "PBEsol": 372, "LDA": 390, "HSE06": 400}, "C12_GPa": {"r²SCAN+rVV10": 140, "r²SCAN": 137, "PBEsol": 135, "LDA": 142, "HSE06": 140}, "C13_GPa": {"r²SCAN+rVV10": 105, "r²SCAN": 102, "PBEsol": 103, "LDA": 109, "HSE06": 106}, "C44_GPa": {"r²SCAN+rVV10": 117, "r²SCAN": 117, "PBEsol": 106, "LDA": 111, "HSE06": 117}, "sound_speed_along_c_km_per_s": {"r²SCAN+rVV10": 10.47, "r²SCAN": 10.46, "PBEsol": 10.14, "LDA": 10.29, "HSE06": 10.44}, "gap_eV": {"r²SCAN+rVV10": 4.37, "r²SCAN": 4.38, "PBEsol": 3.67, "LDA": 3.96, "HSE06": 5.15}, "lattice_constants_A": {"r²SCAN+rVV10": [3.115, 5.012], "r²SCAN": [3.119, 5.019], "PBEsol": [3.123, 5.024], "LDA": [3.098, 4.984], "HSE06": [3.117, 5.009]}, "what_explains_them_in_r²SCAN+rVV10": {"c_over_a": 1.609, "mean_u": 0.3804, "least_and_most_buckling_of_a_column_A": [0.56, 0.62], "volume_per_cation_site_A3": 21.06, "density_g_per_cm3": 3.794, "by_element": {"Al": {"coordination": 4.0, "bond_A": 1.89, "bader_charge_e": 2.5, "born_charge_11_33_e": [2.54, 2.69], "shift_against_N_pm_per_MV_per_cm": 0.2, "shift_against_N_pm_per_percent_of_strain": 0.89}, "Ga": {"coordination": 4.0, "bond_A": 1.942, "bader_charge_e": 1.66, "born_charge_11_33_e": [2.54, 2.69], "shift_against_N_pm_per_MV_per_cm": 0.22, "shift_against_N_pm_per_percent_of_strain": 0.97}, "N": {"coordination": 4.0, "bond_A": 1.897, "bader_charge_e": -2.36, "born_charge_11_33_e": [-2.54, -2.69]}}, "effective_polar_frequency_11_33_per_cm": [657, 609], "ions'_part_of_the_permittivity_33": {"linear": 4.77, "between fields of ±1 MV/cm": 4.77}, "with_the_ions_clamped": {"e33_C_per_m2": -0.52, "C33_GPa": 476}, "ions'_part_of_e33_C_per_m2": {"linear": 1.86, "between strains of ±0.5%": 1.86}}}}, "changes": {"from": "AlN, stress-free", "the wurtzite phase's static permittivity along c": {"r²SCAN+rVV10": 0.16, "r²SCAN": 0.18, "PBEsol": 0.16, "LDA": 0.13, "HSE06": 0.13, "methods_agree_on_the_sign": "yes"}, "the wurtzite phase's e33, in C/m²": {"r²SCAN+rVV10": -0.17, "r²SCAN": -0.17, "PBEsol": -0.2, "LDA": -0.19, "HSE06": -0.17, "methods_agree_on_the_sign": "yes"}, "the wurtzite phase's d33 with its plane clamped, in pm/V": {"r²SCAN+rVV10": -0.53, "r²SCAN": -0.52, "PBEsol": -0.67, "LDA": -0.66, "HSE06": -0.55, "methods_agree_on_the_sign": "yes"}, "the wurtzite phase's thickness coupling kt², in %": {"r²SCAN+rVV10": -1.6, "r²SCAN": -1.5, "PBEsol": -1.9, "LDA": -1.9, "HSE06": -1.7, "methods_agree_on_the_sign": "yes"}, "the wurtzite phase's C33, in GPa": {"r²SCAN+rVV10": 10, "r²SCAN": 9, "PBEsol": 11, "LDA": 13, "HSE06": 10, "methods_agree_on_the_sign": "yes"}}, "r²SCAN+rVV10_structure_of_the_wurtzite_phase": {"cell_A": [[9.344, 0.0, 0.0], [0.0, 10.79, 0.0], [0.0, 0.0, 10.025]], "fractional_positions": {"Al": "0.0003 0.0004 0.9997; 0.1662 0.2497 0.9997; 0.0003 0.1659 0.2496; 0.1657 0.4154 0.2491; 0.9993 0.0003 0.4996; 0.1655 0.2498 0.4998; 0.9999 0.1665 0.7496; 0.1647 0.4152 0.7512; 0.0004 0.5003 0.9986; 0.1653 0.7506 0.0000; 0.0002 0.6671 0.2499; 0.1658 0.9177 0.2486; 0.9998 0.5003 0.5010; 0.1646 0.7508 0.4999; 0.9994 0.6666 0.7498; 0.1651 0.9176 0.7510; 0.3326 0.0001 0.9997; 0.4999 0.2496 0.0011; 0.3328 0.1670 0.2487; 0.5001 0.4149 0.2492; 0.5009 0.2493 0.4989; 0.3328 0.1666 0.7509; 0.3324 0.4991 0.0013; 0.5004 0.7500 0.9991; 0.4995 0.9181 0.2502; 0.5012 0.7508 0.5014; 0.5007 0.9176 0.7501; 0.8339 0.2503 0.9987; 0.6669 0.1663 0.2509; 0.6679 0.9999 0.4997; 0.8336 0.2494 0.5008; 0.6673 0.1661 0.7488; 0.8344 0.4164 0.7499; 0.6673 0.5003 0.9989; 0.8343 0.7496 0.9987; 0.8346 0.9170 0.2507; 0.6673 0.4999 0.5013; 0.8342 0.7500 0.5008; 0.6681 0.6675 0.7501; 0.8341 0.9167 0.7486", "Ga": "0.3328 0.0003 0.5005; 0.5009 0.4150 0.7518; 0.3325 0.6672 0.2496; 0.3330 0.4991 0.4994; 0.3325 0.6681 0.7517; 0.6672 0.0001 0.0004; 0.8342 0.4160 0.2505; 0.6673 0.6676 0.2507", "N": "0.9997 0.0006 0.1894; 0.1658 0.2494 0.1893; 0.9996 0.1664 0.4399; 0.1616 0.4146 0.4379; 0.0000 0.0007 0.6893; 0.1665 0.2495 0.6900; 0.0001 0.1665 0.9393; 0.1664 0.4159 0.9404; 0.0037 0.5023 0.1878; 0.1622 0.7527 0.1885; 0.9996 0.6660 0.4399; 0.1622 0.9155 0.4377; 0.0005 0.5001 0.6907; 0.1620 0.7529 0.6890; 0.0004 0.6663 0.9389; 0.1662 0.9169 0.9404; 0.3330 0.0005 0.1901; 0.5006 0.2484 0.1904; 0.3328 0.1709 0.4379; 0.5048 0.4149 0.4385; 0.3326 0.9998 0.6952; 0.4999 0.2452 0.6879; 0.3334 0.1670 0.9408; 0.4998 0.4164 0.9458; 0.3330 0.4956 0.1904; 0.5003 0.7547 0.1870; 0.3332 0.6712 0.4441; 0.5038 0.9153 0.4391; 0.3294 0.4977 0.6928; 0.5039 0.7522 0.6900; 0.3326 0.6663 0.9464; 0.4963 0.9152 0.9386; 0.6673 0.9999 0.1952; 0.8336 0.2457 0.1881; 0.6676 0.1664 0.4405; 0.8336 0.4163 0.4454; 0.6674 0.9998 0.6899; 0.8336 0.2499 0.6904; 0.6666 0.1706 0.9378; 0.8339 0.4169 0.9398; 0.6635 0.4984 0.1872; 0.8375 0.7523 0.1881; 0.6671 0.6664 0.4453; 0.8338 0.9161 0.4406; 0.6704 0.5018 0.6902; 0.8341 0.7502 0.6901; 0.6671 0.6669 0.9398; 0.8375 0.9149 0.9377"}}, "run_times": ["one phase's search with PET-MAD, and its r²SCAN+rVV10 relaxations in our DFT code (96 atoms): 133 s on 4 vCPUs (AMD EPYC).", "one phase's search with PET-MAD, and its r²SCAN+rVV10 relaxations in our DFT code (96 atoms): 128 s on 8 vCPUs (AMD EPYC).", "r²SCAN+rVV10 relaxations and responses to fields and strains, for 1 phase, in our DFT code (96 atoms): 791 s on 8 vCPUs (AMD EPYC).", "the phases relaxed again in r²SCAN, in our DFT code, with steps from PET-MAD (96 atoms): 45 s on 4 vCPUs (AMD EPYC).", "r²SCAN relaxations and responses to fields and strains, for 1 phase, in our DFT code (96 atoms): 585 s on 8 vCPUs (AMD EPYC).", "the phases relaxed again in PBEsol, in our DFT code, with steps from PET-MAD (96 atoms): 33 s on 4 vCPUs (AMD EPYC).", "PBEsol relaxations and responses to fields and strains, for 1 phase, in our DFT code (96 atoms): 479 s on 8 vCPUs (AMD EPYC).", "the phases relaxed again in LDA, in our DFT code, with steps from PET-MAD (96 atoms): 27 s on 4 vCPUs (AMD EPYC).", "LDA relaxations and responses to fields and strains, for 1 phase, in our DFT code (96 atoms): 314 s on 8 vCPUs (AMD EPYC).", "HSE06 relaxations and responses to fields and strains, for 1 phase, in our DFT code (96 atoms): 115 s on one H100."]}